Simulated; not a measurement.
{"formula": "CuBe2GaSe4", "space_group": "I-42m", "property": "spin–orbit splittings at the band edges", "method": {"name": "r²SCAN with spin–orbit coupling", "program": "dft", "known_error": "In our tests on 11 semiconductors with no atom heavier than tellurium, r²SCAN's split-off energies were typically 5% under the measured ones (in Carrier and Wei, arXiv:cond-mat/0403409), while its gaps are usually too narrow, and its spin splittings have had only one test against measurement (Sakano et al., arXiv:1205.3005)."}, "notes": ["The bands, and so the gap, were made self-consistent with spin–orbit coupling, with no atom moved.", "Coordinates of k are in the reciprocal axes of the conventional cell.", "The remaining notes are on the crystal's structure and ground state.", "r²SCAN puts Cu's and Ag's filled d levels too high, so such a compound's gap is typically 0.6 to 1.1 eV too narrow, and can close."], "values": {"r²SCAN_gap_without_the_coupling_eV": 2.01, "r²SCAN_gap_with_the_coupling_eV": 1.94, "valence_top_at": "near k = (0.01, 0, 0.01)", "conduction_bottom_at": "zone-boundary point k = (0, 0, 1)", "valence_spin_splitting_meV": 1, "valence_spin_splitting_coefficient_α_eV_Å": 0.09, "conduction_spin_splitting_meV": 0, "conduction_spin_splitting_coefficient_α_eV_Å": "under 0.05"}, "structure": {"cell": {"a": 5.371, "c": 10.768}, "sites": [["Cu", "2a", 0, 0, 0], ["Be", "4d", 0, 0.5, 0.25], ["Ga", "2b", 0, 0, 0.5], ["Se", "8i", 0.2481, 0.2481, 0.1355]], "relaxed_in": "r²SCAN", "starting_structure": "a calculated one, made by putting other elements into a structure from the Materials Project or the Crystallography Open Database and relaxing it with the learned potential PET-OMat"}, "ground_state": {"method": "r²SCAN", "program": "dft", "energy_above_hull_meV_per_atom": 26, "magnetic_order": "none"}, "notes_on_the_results": {"notes": ["Without the coupling, neither edge is a threefold level that lies clear of the other bands, so no split-off energy is given.", "Spins at the valence edge: the band's two branches lie 1.1 meV apart. The edge lies 0.007 Å⁻¹ from Γ, where time reversal makes them meet, and under 1 meV higher than the band there. Near Γ they part by 2αk, with a linear coefficient α of 0.09 eV Å across [0 0 1] and next to nothing along it. The two branches carry next to no spin.", "Spins at the conduction edge: the band's two branches lie within 1 meV of each other. Near the zone-boundary point k = (0, 0, 1) they have no splitting that is linear in k, or one with a coefficient under 0.05 eV Å."]}, "run_times": {"this_property": ["r²SCAN+SOC single point with band energies (8 atoms, 75 k-points, with a search for the band edges): 28 s on 16 vCPUs (AMD EPYC)."]}}